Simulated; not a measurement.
{"conductor": "NiSi (MnP type)", "space_group": "Pnma (62)", "shape": "a free-standing wire along [010]", "atoms_in_the_bare_cut's_repeat": "Ni11Si11", "nominal_diameter_nm_at_r²SCAN's_lattice": 1.0, "series": ["The wires of NiSi (MnP type) along [010]"], "about": "The ballistic conductance counts the channels that are open along the current, with the atoms at rest. It's the most that this perfect periodic structure could pass, with ideal contacts, and isn't a resistivity: a real line conducts far less once it's longer than a mean free path, and roughness can scatter its surface's states most.", "method": "Plane-wave PAW DFT in VASP, in r²SCAN, PBEsol and RPBE, at 450 eV, with the datasets Si and Ni, about 11 Å of vacuum and no dipole correction. The structure is r²SCAN's, and in PBEsol and RPBE it's scaled evenly to that method's own bulk volume, without being relaxed again. The self-consistent run, which gives the work function, has a Gaussian smearing of 0.06 eV, and k-points that span 60 Å or more. In its fixed potential we took the bands and their slopes at 57 k-points in r²SCAN, on a mesh that is 3 times as fine near the Fermi level. Our own script then continued each level linearly across its cell of that mesh, found the chemical potential at 300 K, and averaged the number of open channels over the electrons' energies. The bulk's values are calculated likewise, along the same direction. The nominal diameter and cross-section are those of a cylinder that holds the conductor's atoms at the bulk's mean volume for an atom. The excess energy is at 0 K, over as much of the bulk crystal as its atoms make. 1 fΩ m² is 10⁻¹⁵ Ω m², and one quantum is 77.5 µS.", "structure_found_by": "Of the round cuts of about this diameter through the crystal, we took the one that breaks the fewest bonds for its girth and keeps near the formula, by a count of bonds and not by DFT. It keeps r²SCAN's bulk lattice along its axis, in the shortest repeat. PBEsol relaxed all its atoms, both as cut and from a shaken start with no symmetry. The shaken one ended no lower, to within 7 meV, so r²SCAN then relaxed the other. Longer repeats and other packings weren't searched, so it needn't be the lowest form, and a real wire might reconstruct or break up. r²SCAN's relaxation has 0.1 eV of smearing, and k-points that span 40 Å or more. With those it also tried a start with parallel moments and one with mixed signs. No moment of 0.1 μB stayed that lowers the cell by 3 meV, so the final runs start with no spin. r²SCAN was also searched again with its final run's settings, from parallel and mixed moments, and the lowest settled state is taken if it's over 3 meV lower, in that method alone and with no further relaxation. A gain of under 30 meV must also pass 3 meV on denser k-points. We also relaxed it once more from the start that gave r²SCAN's second state, but that didn't end clearly lower, so it isn't used.", "tests": "Our sums gave free electrons' exact conductance within 1% in one, two and three dimensions, but they can miscount at a node or a small gap, usually upwards, unless the mesh there is very fine. Several metals' bulk conductances are within about 1% of those that a second code, our DFT code, gave by another method, and CoSi's and CuAl2's within 3%. A finer mesh moved most tested bulks' by at most about 1%. In six wires, of Cu, Ru, Mo, NiAl, CoSi and NbAs, a cutoff of 600 eV, 5 Å more vacuum or denser k-points in the self-consistent run moved r²SCAN's conductance by at most 1.3%, its excess energy by 0.2% and its work function by 0.09 eV (2%). Two other settings matter more. ", "lab_check": "The conductance hasn't been checked against measurements. The work functions missed our check, on 24 clean faces of ten elements, in films of 1.5 nm or more, against Derry, Kern and Worth's recommended values (as arXiv:1902.07811 quotes them). On average r²SCAN's were 0.28 eV (5.9%) off, PBEsol's 0.20 eV (4.2%) and RPBE's 0.41 eV (8.7%), mostly too low, where our mark was 5%. Their changes between faces were 38 to 43% off, against a mark of 35%, though about 89% had the right sign.", "doubts": ["Some of these results are doubtful; see the notes after them."], "results": {"r²SCAN": {"ballistic_conductance_along": {"[010]": {"in_quanta_of_2e2_over_h": 5.94, "per_area_of_the_cross_section_per_fOhm_m2": 0.588, "the_bulk's_per_fOhm_m2": 0.566, "over_the_bulk's": 1.04, "quanta_with_the_chemical_potential_shifted_by_eV": {"-0.2": 6.17, "-0.1": 6.86, "+0.1": 5.94, "+0.2": 6.49}, "conductivity_over_the_bulk's_if_all_states_had_one_lifetime": 0.49}}, "the_bulk's_density_of_states": 0.248, "work_function_eV": 4.63, "excess_energy_eV_per_atom": 0.657, "excess_energy_per_nominal_surface_J_m2": 2.21, "another_state_of_the_spins": {"from": "larger starting moments", "moments_muB": {"least": -0.02, "most": 0.1, "sum": 0.44}, "check": "With k-points that span 150 Å, starting from larger moments lowered the cell by 0.6 meV at best, perhaps in another state. That is under 3 meV, so the relaxation's own state is kept.", "conductance_per_area_per_fOhm_m2": {"[010]": 0.536}}}, "PBEsol": {"lengths_scaled_by": 0.9976, "ballistic_conductance_along": {"[010]": {"in_quanta_of_2e2_over_h": 6.02, "per_area_of_the_cross_section_per_fOhm_m2": 0.598, "the_bulk's_per_fOhm_m2": 0.577, "over_the_bulk's": 1.04, "quanta_with_the_chemical_potential_shifted_by_eV": {"-0.2": 6.47, "-0.1": 6.95, "+0.1": 5.84, "+0.2": 6.97}, "conductivity_over_the_bulk's_if_all_states_had_one_lifetime": 0.495}}, "density_of_states_at_the_chemical_potential_per_eV_and_atom_of_the_conductor": 0.535, "the_bulk's_density_of_states": 0.258, "work_function_eV": 4.65, "excess_energy_eV_per_atom": 0.683, "excess_energy_per_nominal_surface_J_m2": 2.31}, "RPBE": {"lengths_scaled_by": 1.0158, "ballistic_conductance_along": {"[010]": {"in_quanta_of_2e2_over_h": 6.17, "per_area_of_the_cross_section_per_fOhm_m2": 0.591, "the_bulk's_per_fOhm_m2": 0.563, "over_the_bulk's": 1.05, "quanta_with_the_chemical_potential_shifted_by_eV": {"-0.2": 6.27, "-0.1": 7.42, "+0.1": 5.87, "+0.2": 7.36}, "conductivity_over_the_bulk's_if_all_states_had_one_lifetime": 0.544}}, "density_of_states_at_the_chemical_potential_per_eV_and_atom_of_the_conductor": 0.521, "the_bulk's_density_of_states": 0.276, "work_function_eV": 4.47, "excess_energy_eV_per_atom": 0.543, "excess_energy_per_nominal_surface_J_m2": 1.77}}, "agreement_on_the_conductance_per_area": {"[010]": {"range_across_methods_as_percent_of_their_mean": 2, "it_is": "above the bulk's in every method"}}, "inside_the_wire": {"about": "In r²SCAN. The shares of the conductance along [010] weigh each state by its projections on the atoms' spheres, which favour d orbitals.", "a_bond_joins_atoms_of_the_ideal_cut_within_A": 2.72, "percent_of_the_bulk's_bonds_lost": 24, "mean_change_in_a_bond's_length_percent": -1.9, "widest_distance_across_between_nuclei_A": 8.5, "percent_of_atoms_that_lost_a_bond": 64, "percent_of_the_conductance_on_those": 74}, "structure_in_r²SCAN": {"repeat_A": [[3.3378, 0.0, 0.0]], "currents'_directions": {"[010]": [1.0, 0.0, 0.0]}, "atoms_A": [["Ni", 2.503, 3.889, 9.44], ["Si", 2.503, 5.596, 7.979], ["Ni", 0.834, 4.007, 7.394], ["Si", 0.834, 4.787, 10.691], ["Ni", 2.503, 6.342, 10.181], ["Si", 0.834, 2.248, 8.86], ["Si", 0.834, 7.454, 9.018], ["Ni", 0.834, 6.575, 6.771], ["Si", 2.503, 3.051, 6.011], ["Si", 2.503, 2.96, 11.708], ["Ni", 2.503, 1.422, 10.023], ["Si", 0.834, 4.861, 5.251], ["Ni", 0.834, 6.766, 11.992], ["Ni", 0.834, 1.545, 6.643], ["Ni", 0.834, 4.176, 12.826], ["Ni", 2.503, 8.899, 9.353], ["Si", 2.503, 8.19, 6.337], ["Si", 2.503, 8.295, 11.52], ["Si", 2.503, 0.586, 7.891], ["Ni", 0.834, 9.057, 7.48], ["Ni", 2.503, 6.347, 4.979], ["Si", 2.503, 5.699, 12.942]]}, "notes_on_the_results": {"doubts": ["In r²SCAN two starts ended in different states of the spins. "]}, "run_times": ["r²SCAN relaxation of a bulk crystal, in VASP, 2 runs (8 atoms): 88 to 351 s each on 16 vCPUs (AMD EPYC).", "r²SCAN bands of a bulk crystal, in VASP (8 atoms): 718 s on 32 vCPUs (AMD EPYC).", "PBEsol relaxation of a bulk crystal, in VASP, which ended unfinished (8 atoms): 273 s on 16 vCPUs (AMD EPYC).", "PBEsol relaxation of a bulk crystal, in VASP (8 atoms): 122 s on 16 vCPUs (AMD EPYC).", "PBEsol bands of a bulk crystal, in VASP (8 atoms): 364 s on 32 vCPUs (AMD EPYC).", "RPBE relaxation of a bulk crystal, in VASP, which ended unfinished (8 atoms): 314 s on 16 vCPUs (AMD EPYC).", "RPBE relaxation of a bulk crystal, in VASP (8 atoms): 87 s on 16 vCPUs (AMD EPYC).", "RPBE bands of a bulk crystal, in VASP (8 atoms): 421 s on 32 vCPUs (AMD EPYC).", "PBEsol relaxation of a wire, in VASP, 2 runs (22 atoms): 499 to 527 s each on 32 vCPUs (AMD EPYC).", "r²SCAN relaxation of a wire, in VASP (22 atoms): 395 s on 32 vCPUs (Intel Xeon).", "r²SCAN single point of a wire, in VASP, 7 runs (22 atoms): 360 to 2,847 s each on 32 vCPUs (AMD EPYC, Intel Xeon).", "r²SCAN bands of a wire, in VASP, 2 runs (22 atoms): 1,629 to 3,196 s each on 32 vCPUs (AMD EPYC).", "r²SCAN single point of a bulk crystal, in VASP (8 atoms): 278 s on 16 vCPUs (AMD EPYC).", "PBEsol bands of a wire, in VASP (22 atoms): 645 s on 32 vCPUs (AMD EPYC).", "PBEsol single point of a bulk crystal, in VASP (8 atoms): 119 s on 16 vCPUs (AMD EPYC).", "RPBE bands of a wire, in VASP (22 atoms): 951 s on 32 vCPUs (Intel Xeon).", "RPBE single point of a bulk crystal, in VASP (8 atoms): 157 s on 16 vCPUs (AMD EPYC).", "r²SCAN relaxation and then bands of a wire, in VASP (22 atoms): 6,374 s on 32 vCPUs (AMD EPYC)."]}